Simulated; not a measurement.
{"formula": "Na2(BF4)F", "space_group": "I4_1/amd", "property": "spin–orbit splittings at the band edges", "method": {"name": "r²SCAN with spin–orbit coupling", "program": "dft", "known_error": "In our tests on 11 semiconductors with no atom heavier than tellurium, r²SCAN's split-off energies were typically 5% under the measured ones (in Carrier and Wei, arXiv:cond-mat/0403409), while its gaps are usually too narrow, and its spin splittings have had only one test against measurement (Sakano et al., arXiv:1205.3005)."}, "notes": ["The bands, and so the gap, were made self-consistent with spin–orbit coupling, with no atom moved.", "The crystal has an inversion, which with time reversal keeps every level twofold, so no band's spins are split.", "The remaining notes are on the crystal's structure and ground state.", "The gap of a halide in r²SCAN is typically 25 to 35% too narrow, by our tests."], "structure": {"origin_choice": 2, "cell": {"a": 5.742, "c": 12.854}, "sites": [["Na", "8c", 0, 0, 0], ["B", "4b", 0, 0.25, 0.375], ["F", "4a", 0, 0.75, 0.125], ["F", "16h", 0, 0.0494, 0.3125]], "relaxed_in": "r²SCAN", "starting_structure": "a calculated one, made by putting other elements into a structure from the Materials Project or the Crystallography Open Database and relaxing it with the learned potential PET-OMat"}, "values": {"r²SCAN_gap_without_the_coupling_eV": 7.29, "r²SCAN_gap_with_the_coupling_eV": 7.28, "valence_top_at": "Γ", "conduction_bottom_at": "Γ", "valence_spin_splitting_meV": 0, "valence_spin_splitting_coefficient_α_eV_Å": 0, "conduction_spin_splitting_meV": 0, "conduction_spin_splitting_coefficient_α_eV_Å": 0}, "ground_state": {"method": "r²SCAN", "program": "dft", "energy_above_hull_meV_per_atom": 43, "magnetic_order": "none"}, "notes_on_the_results": {"notes": ["Without the coupling, neither edge is a threefold level that lies clear of the other bands, so no split-off energy is given."]}, "run_times": {"this_property": ["r²SCAN+SOC single point with band energies (16 atoms, 75 k-points, with a search for the band edges over many further k-points): 7 s on 16 vCPUs (Intel Xeon)."]}}